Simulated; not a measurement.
{"formula": "Cu2(PO4)(OH)", "space_group": "P2_1/c", "property": "band gap", "method": {"name": "HSE06, without phonons or spin–orbit coupling", "program": "dft", "known_error": "In our tests on nine magnetic oxides of copper, HSE06's gap was always wider than the measured one, by 1.4 eV on average."}, "notes": ["Whether the gap is direct is judged in the zone of the magnetic cell, which is twice as large as the crystal's primitive cell and folds its bands.", "Excitations within a partly filled d shell can absorb light far below this gap.", "The remaining notes are on the crystal's structure and ground state.", "r²SCAN can choose the wrong magnetic order, or give one to a crystal that really has none."], "values": {"band_gap_eV": 3.83, "gap_type": "direct", "least_direct_gap_eV": 3.83, "sizes_of_the_largest_moments_within_atomic_spheres_μB": {"Cu": 0.79}}, "measured": ["Measured on Cu2PHO5 (Pnnm): band gap 3.2 eV (powder)."], "structure": {"cell": {"a": 5.872, "b": 8.4, "c": 9.971, "beta": 126.35}, "sites": [["Cu", "4e", 0.1567, 0.1247, 0.1382], ["Cu", "4e", 0.2511, 0.0014, 0.5011], ["H", "4e", 0.4357, 0.2097, 0.4225], ["P", "4e", 0.2244, 0.7491, 0.2321], ["O", "4e", 0.0575, 0.6148, 0.6022], ["O", "4e", 0.1309, 0.5896, 0.1315], ["O", "4e", 0.1537, 0.7521, 0.8563], ["O", "4e", 0.3753, 0.103, 0.3761], ["O", "4e", 0.4573, 0.2261, 0.6775]], "relaxed_in": "r²SCAN", "starting_structure": "a measured one from the Crystallography Open Database"}, "ground_state": {"method": "r²SCAN", "program": "dft", "energy_above_hull_meV_per_atom": 3, "band_gap_eV": 1.17, "magnetic_order": "antiferromagnetic"}, "run_times": {"this_property": ["HSE06 single point with band energies (72 atoms, 6 k-points, bands at 6 k-points, spin-polarised): 2.2 min on 32 vCPUs (AMD EPYC)."]}}